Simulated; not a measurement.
{"step": "CH3C(C)O* → CH3CO* + C*", "face": "Ru(0001)", "about": "Part of a network of reactions for the thermal atomic layer deposition of Ru on itself. The slab was cut from the crystal at rev-vdW-DF2's lattice (a = 2.711, c = 4.276 Å), and is 6.4 Å thick, with its lowest 50% of atoms held. In rev-vdW-DF2's tests of this slab with Cl, CO and an adatom, a finer k-mesh than the energies' moved an energy of adsorption by up to 0.01 eV (0.5%), a wider cell (where the site was the same) by 0.01 eV (0.6%), and more held layers by 0.07 eV (3.3%), where the percentages are of those energies' mean size.", "method": "Plane-wave PAW DFT in our DFT code. rev-vdW-DF2 made the structures and vibrations, from starts that learned potentials proposed, and r²SCAN+rVV10, optB88-vdW and RPBE are single points on those structures. optB88-vdW is close kin to rev-vdW-DF2, so their agreement shows little, and RPBE has no dispersion, so it binds large fragments too weakly. A star marks what is adsorbed. Each fragment is alone in its cell on a clean face, where a film that grows is crowded and rough. Energies are electronic, with no zero-point energy unless they say so. The slab is Ru64, with its lowest 32 atoms held, in a cell of 1.02 nm² by 25 Å, with a dipole correction. Its k-mesh is 2×2 shifted for structures and 3×3 shifted for energies, which are extrapolated from a Gaussian smearing of 0.2 eV. Each energy had a search for lower electronic states. rev-vdW-DF2's also tested for a magnet, and the other methods have spin only where it found one. Wavenumbers are with the slab held still, so by the reduced mass the stretch of a bond to one of its atoms is too low, by up to about half where that atom is much the lighter. Reactants and products are each at their lowest found, and apart, from runs that aren't among those timed here. Atoms count as bonded within 1.22 times the sum of their covalent radii plus 0.1 Å, and hollows of different stacking aren't told apart.", "search": "The learned potential PET-MAD began 18 scans and 40 guesses with the bonds half made, and refined the lowest, which it also tried at 24 other places. Another learned potential climbed from 32 copies of the lowest tops. DFT tried 1 of the lowest paths, and a lower one may exist. Moves between sites and conformers are taken to be faster than the step. One calculator jumped between all these structures, which is the likely cause of any warning on its trajectory's energy.", "known_errors": ["Against 15 barriers of small molecules on Ru, Rh, Ir and NiAl, derived from measurements (three are those of functionals that match molecular beams, one of them RPBE), the mean absolute error was 0.41 eV (46% of the mean size) in rev-vdW-DF2, 0.50 (55%) in r²SCAN+rVV10, 0.35 (39%) in optB88-vdW and 0.16 (18%) in RPBE. On average rev-vdW-DF2 put the 7 from the gas 0.56 eV (77%) too low, the 5 splittings on the surface 0.29 eV (31%) too low and the 3 recombinations 0.28 eV (22%) too high. In rev-vdW-DF2, 29 differences between them of over 0.2 eV (0.87 on average) were 58% off, and 86% had the right sign. So rev-vdW-DF2 missed our pass mark (0.2 eV and 25%, with differences under 50% off and 85% right in sign). RPBE met it. Trends between faces are barely tested. No measured case had a halogen, a precursor or a large ligand, or was on Mo or a silicide.", "A random 162 steps were searched again on PET-MAD alone, about three times as hard and from another seed. In rev-vdW-DF2 its top was over 0.1 eV lower (about 14% of a typical barrier) in 24, and that much higher in 11. Only 10 of the lower ones were converged saddles that lead to the products, and those were at most 0.5 eV lower.", "As a test of the program alone, VASP made r²SCAN+rVV10 single points on the same structures for 1099 steps of smaller fragments without spin. Its barriers differed from our DFT code's by a mean 0.004 eV (0.6% of their mean size), and by at most 0.03."], "outcome": "The top is a saddle that was converged on DFT's forces, with a negative curvature along its mode. DFT relaxations from its two sides gave the structures before and after it. Those could stop at 0.05 eV/Å, so either may be a shelf and no true minimum.", "top_above_the_reactants_eV": {"rev-vdW-DF2": 0.49, "r²SCAN+rVV10": 0.46, "optB88-vdW": 0.51, "RPBE": 0.51, "range": "0.05 eV, 10% of their mean size (0.05 eV without RPBE)"}, "reaction_energy_eV": {"rev-vdW-DF2": -0.09, "r²SCAN+rVV10": -0.19, "optB88-vdW": -0.1, "RPBE": -0.12, "range": "0.10 eV, 80% of their mean size (0.10 eV without RPBE)", "signs": "agree"}, "rates": {"about": "By transition-state theory, at kT/h over the highest in free energy of the top and the two sides, with no tunnelling, diffusion or count of equivalent paths. Where two fragments meet, a constant is per site, and is to be multiplied by both coverages. The adsorbate's atoms vibrate harmonically on a rigid slab, with imaginary modes and those under 50 cm⁻¹ raised to that, which understates the entropy of what is loosely bound.", "°C": [200, 300, 400], "forward": {"rev-vdW-DF2_zero_point_change_to_the_top_eV": -0.04, "rev-vdW-DF2_prefactor_over_the_top_at_300_°C_per_s": "3.6e+12", "log10_rate_constant_per_s": {"rev-vdW-DF2": [7.8, 8.6, 9.2], "r²SCAN+rVV10": [8.1, 8.9, 9.5], "optB88-vdW": [7.5, 8.4, 9.1], "RPBE": [7.6, 8.5, 9.1], "range": [0.6, 0.5, 0.4], "range_without_RPBE": [0.6, 0.5, 0.4]}}, "backward": {"rev-vdW-DF2_zero_point_change_to_the_top_eV": -0.01, "rev-vdW-DF2_prefactor_over_the_top_at_300_°C_per_s": "7.8e+11", "log10_rate_constant_per_s": {"rev-vdW-DF2": [5.8, 6.9, 7.6], "r²SCAN+rVV10": [5.0, 6.2, 7.1], "optB88-vdW": [5.5, 6.6, 7.4], "RPBE": [5.3, 6.5, 7.3], "range": [0.8, 0.7, 0.5], "range_without_RPBE": [0.8, 0.7, 0.5]}}}, "in_rev-vdW-DF2": {"apart": {"CH3C(C)O*": "C to 3 Ru; C to 1 Ru; O to 1 Ru", "CH3CO*": "C to 1 Ru; O to 1 Ru", "C*": "C to 3 Ru"}, "along_the_path": {"before": {"eV_against_the_top_on_the_structures_mesh": -0.52, "parting_C1–C2_Å": 1.45, "bonded": "C to 3 Ru; C to 1 Ru; O to 1 Ru"}, "top": {"eV_against_the_top_on_the_structures_mesh": 0.0, "parting_C1–C2_Å": 1.92, "bonded": "C to 3 Ru; C to 1 Ru; O to 1 Ru"}, "after": {"eV_against_the_top_on_the_structures_mesh": -0.46, "parting_C1–C2_Å": 2.92, "bonded": "C to 3 Ru; C to 2 Ru; O to 1 Ru"}}, "at_the_top": {"bonds_to_the_slab_Å": {"C1–Ru(s)": [1.94, 1.95, 2.02], "C2–Ru(s)": [2.07], "O7–Ru(s)": [2.12]}, "own_bonds_Å": {"C1–C2": 1.92, "C2–C3": 1.5, "C3–H4": 1.1, "C3–H5": 1.1, "C3–H6": 1.1, "C2–O7": 1.28}, "bader_charge_e": -0.87, "bader_charges_e": {"C1": -0.6, "C2": 0.65, "C3": 0.03, "H4": 0.04, "H5": 0.04, "H6": 0.03, "O7": -1.06}, "work_function_eV": {"clean": 5.3, "with_it": 4.99}, "d_band_centre_of_the_bonded_atoms_when_clean_eV": -1.46, "largest_move_of_a_slab_atom_Å": 0.13, "wavenumbers_cm-1": "341i 121 142 164 207 280 344 459 532 549 585 933 959 1062 1318 1331 1405 1411 2932 2994 3051", "structure_Å": "C1 0.00 0.00 1.14; C2 -0.64 1.59 2.01; C3 0.14 1.84 3.26; H4 -0.28 1.26 4.09; H5 0.05 2.91 3.51; H6 1.20 1.60 3.13; O7 -1.91 1.66 2.06; Ru(s) -1.38 -0.80 0.04; Ru(s) 1.48 -0.74 0.10; Ru(s) 0.06 1.71 0.06; Ru(s) -2.64 1.65 0.06"}}, "run_times": ["a search for a fragment's poses with the learned potential PET-MAD (71 atoms): 419 s on 16 vCPUs (AMD EPYC).", "a search for a step's saddles with the learned potential PET-MAD (71 atoms): 1,109 s on 16 vCPUs (AMD EPYC).", "rev-vdW-DF2 search for a saddle and its ends in our DFT code, with the learned potential PET-MAD choosing the steps (71 atoms): 568 s on 16 vCPUs (AMD EPYC).", "rev-vdW-DF2 relaxation of a slab in our DFT code (64 atoms): 29 s on 16 vCPUs (AMD EPYC).", "rev-vdW-DF2 single point on a slab in our DFT code, with a search for lower electronic states, 3 runs (64 to 71 atoms): 18 to 481 s each on 16 vCPUs (AMD EPYC).", "r²SCAN+rVV10 single point on a slab in our DFT code, with a search for lower electronic states, 2 runs (64 to 71 atoms): 115 to 160 s each on 16 vCPUs (AMD EPYC).", "optB88-vdW single point on a slab in our DFT code, with a search for lower electronic states, 2 runs (64 to 71 atoms): 35 to 100 s each on 16 vCPUs (AMD EPYC).", "RPBE single point on a slab in our DFT code, with a search for lower electronic states, 2 runs (64 to 71 atoms): 31 to 41 s each on 16 vCPUs (AMD EPYC).", "searches for saddles and their ends with a learned potential, and not DFT (71 atoms): 7 s on one shared H100.", "rev-vdW-DF2 force constants of an adsorbate by finite differences in our DFT code, 2 runs (71 atoms): 493 to 652 s each on 16 vCPUs (AMD EPYC)."]}